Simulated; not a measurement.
{"formula": "KAuPuS3", "space_group": "Cmcm", "property": "effective masses", "method": {"name": "r²SCAN+rVV10 without spin–orbit coupling or phonons, as the bare bands' conductivity masses, averaged over each edge's carriers at 300 K", "program": "The DFT code and BoltzTraP2 26.3.1", "known_error": "We have no test on magnets or on bands as narrow as its electrons', whose masses depend strongly on the functional, and whose real carriers often hop as small polarons."}, "notes": ["A carrier's mass is the harmonic mean over directions.", "The distance to the next band is the least at one k-point, among the states within 0.1 eV of the edge.", "The moments are held in their order, which a real crystal may have lost at 300 K. Another order, even of nearly the same energy, can halve or double a heavy mass.", "Values are capped at 50 mₑ. A heavier mass is only rough, and the interpolation's noise can make it far too light.", "In reality an actinide's 5f bands are much changed by spin–orbit coupling and by correlation, which are left out, so the figures for any edge that is made of them are only a rough guide.", "The remaining notes are on the crystal's structure and ground state.", "A partly filled 5f shell has several states in r²SCAN, and a calculation can end in one that is up to 0.1 eV per atom above the lowest, with another gap and another ranking of the magnetic orders.", "r²SCAN puts the filled 5f levels of plutonium too high and the empty ones too low, so the real gap may be much wider than r²SCAN's.", "r²SCAN+rVV10 can choose the wrong magnetic order, or give one to a crystal that really has none."], "caution": "Some of these results are doubtful; see the notes after them.", "structure": {"cell": {"a": 4.083, "b": 13.878, "c": 10.33}, "sites": [["K", "4c", 0, 0.2654, 0.25], ["Au", "4c", 0, 0.5686, 0.25], ["Pu", "4a", 0, 0, 0], ["S", "4c", 0, 0.9418, 0.25], ["S", "8f", 0, 0.3725, 0.5347]], "relaxed_in": "r²SCAN+rVV10", "starting_structure": "a calculated one from the Alexandria database"}, "values": {"electron_mass_mₑ": 5.5, "electron_masses_by_direction_mₑ": {"along a": 2.6, "along c": 6.7, "along b": "over 50"}, "electron_density_of_states_mass_mₑ": 5.3, "effective_density_of_conduction_states_at_300_K_per_cm3": 3.1e+20, "distance_to_the_next_conduction_band_of_its_spin_eV": 0.0, "hole_mass_mₑ": 1.6, "hole_masses_by_direction_mₑ": {"along c": 0.64, "along a": 3.1, "along b": "over 50"}, "hole_density_of_states_mass_mₑ": 2.7, "effective_density_of_valence_states_at_300_K_per_cm3": 1.1e+20, "distance_to_the_next_valence_band_of_its_spin_eV": 0.23}, "ground_state": {"method": "r²SCAN+rVV10", "program": "dft", "energy_above_hull_meV_per_atom": 5, "magnetic_order": "antiferromagnetic", "kind_of_order_is_decided_in_this_method": false}, "notes_on_the_results": {"notes": ["Electrons: 2.56 mₑ along a, 6.66 along c and over 2500 along b, with a harmonic mean of 5.54. Their density-of-states mass, with all bands and valleys, is 5.34 mₑ. At the edge's own wavevector, the next band of its spin lies 0.11 eV higher. Among the states within 0.1 eV of the edge, that vertical distance falls to zero.", "Holes: 0.64 mₑ along c, 3.14 along a and 8200 along b, with a harmonic mean of 1.59. Their density-of-states mass, with all bands and valleys, is 2.65 mₑ. At the edge's own wavevector, the next band of its spin lies 0.33 eV lower. Among the states within 0.1 eV of the edge, that vertical distance falls to about 0.23 eV.", "The gap of these bands, 0.30 eV, is well under HSE06's, 1.43, so their edges may be other states than the real ones, or have other shapes.", "The magnetic cell is twice as large as the crystal's primitive cell. That folds the bands, so the next band can be the same one, brought from another wavevector.", "The remaining notes are on the crystal's structure and ground state.", "The ground state's moments on plutonium are the spins alone, without the orbital moments that spin–orbit coupling brings. The real moments on plutonium, and their order, may be quite different, or they may vanish.", "The magnetic order is undecided, since the lowest states are too close to rank with confidence."]}, "run_times": {"this_property": ["r²SCAN+rVV10 single point with band energies, 6 runs (24 atoms, 72 k-points, spin-polarised): from 1.9 min (bands at 1 k-point) to 17 min (bands at 250 k-points) on 16 vCPUs (Intel Xeon), summing to 39 min.", "BoltzTraP2, band interpolation and Boltzmann transport (24 atoms, 18 bands, 388 irreducible k-points): 4 s on 4 vCPUs (Intel Xeon).", "Together these used 10 vCPU-hours."]}}